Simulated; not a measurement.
{"title": "Ga dissolved in Al", "series": ["Ga in elemental metals, on the host's site", "Guests in Al, on the host's site"], "method": "Plane-wave PAW DFT in our DFT code, in a neutral periodic cell of the ideal crystal, of fixed size, at 0 K, with no zero-point energy or spin–orbit coupling. The learned potential PET-MAD-S 1.6 proposed starting structures, and gives none of the values. r²SCAN relaxed them with quicker settings: a 2×2×2 k-mesh, a smearing of 0.2 eV, coarser grids, larger cores for a host's late metals, and plane waves that fade out around 390 eV. r²SCAN's energies are single points at those structures, on a 9×9×9 mesh (interpolated from a coarser one) with that cutoff at 390 eV and a search for lower electronic and magnetic states, and are extrapolated from a smearing of 0.1 eV to none. PBEsol, RPBE and optB86b-vdW gave single points on the coarse mesh, with spin only where r²SCAN has moments and with those structures stretched to each one's own lattice, and take r²SCAN's correction for the mesh.", "definitions": "A solution energy is that of putting one guest atom in the crystal, and is positive where that costs energy. The guest comes from orthorhombic (α) Ga. A removed host atom joins the host. A relaxation volume is by how much the defect would swell a free crystal, from the cell's pressure. The strain energy is roughly what that swelling would take off the solution energy, and hasn't been taken off. A route's highest saddle includes the making of any vacancy, and so is its activation energy in equilibrium, along its easiest direction. Routes and sites that aren't listed aren't compared, and may be lower.", "known_errors": "These solution energies haven't been checked against measurements. In metals, solutes' activation energies by vacancies were on average 6% off the measured ones, and their differences 74%. That misses our mark for the differences. In tests, a final mesh 1.6 times as dense moved 9 solution energies by 0.03 eV on average (0.9% of their size, and 0.06 eV at most). Cells of twice the size moved 15 solution energies by 0.05 eV on average (1.4% of their size, and 0.19 eV at most). VASP in our DFT code's place moved 9 solution energies by 0.01 eV on average (0.3% of their size, and 0.03 eV at most).", "host": {"name": "Al", "structure": "face-centred cubic", "space_group": "Fm-3m (225)", "r²SCAN lattice constants, Å": [3.995, 3.995, 3.995], "r²SCAN bulk modulus, GPa": 91, "supercell": "108 sites, at least 11.98 Å from their images"}, "sites": {"on the Al site": {"solution energy, eV": {"r²SCAN": 0.21, "PBEsol": 0.07, "RPBE": 0.15, "optB86b-vdW": 0.13}, "agreement": "r²SCAN, PBEsol, RPBE and optB86b-vdW put it from 0.07 to 0.21 eV, a spread of 67% of r²SCAN's value.", "in r²SCAN": {"guest's nearest atoms' distances, Å": {"Al": [2.83, 2.83, 2.83, 2.83, 2.83, 2.83, 2.83, 2.84, 2.84, 2.84, 2.84, 2.84]}, "guest's moment, μB": 0.0, "relaxation volume, Å³": 0.8, "those distances in the perfect crystal, Å": {"Al": [2.82, 2.82, 2.82, 2.82, 2.82, 2.82, 2.82, 2.82, 2.82, 2.82, 2.82, 2.82]}, "guest's distance from the site, Å": 0.0, "largest move of a host atom, Å": 0.01, "strain energy of the fixed cell, eV": 0.0, "atoms around the guest (x y z from it, Å)": "Al 0.00 -2.00 2.00; Al 2.00 -2.00 0.00; Al 0.00 -2.00 -2.00; Al -2.00 -2.00 0.00; Al 2.00 0.00 2.00; Al -2.00 0.00 2.00; Al -2.00 0.00 -2.00; Al 0.00 2.01 2.00; Al 0.00 2.00 -2.00; Al 2.00 2.01 0.00; Al 2.00 0.00 -2.01; Al -2.00 2.01 0.00"}}}, "compared": {"each route's highest saddle over the guest on its lowest site, eV": {"by vacancies": {"r²SCAN": 1.42, "PBEsol": 1.26, "RPBE": 1.08, "optB86b-vdW": 1.02}}}, "run_times": ["r²SCAN relaxation of the perfect supercell, in our DFT code (108 atoms): 19 s on 16 vCPUs (AMD EPYC).", "r²SCAN single points at the full cutoff, on the fine mesh with a search for lower electronic states, and on the coarse mesh, in our DFT code, 2 runs (108 atoms): 17 to 18 s each on one H100.", "single points in PBEsol, RPBE, optB86b-vdW, in our DFT code, 2 runs (108 atoms): 7 to 13 s each on one H100.", "relaxations of a reference crystal or molecule in each functional, in our DFT code, 4 runs (1 to 8 atoms): 5 to 217 s each on 8 vCPUs (AMD EPYC, Intel Xeon).", "a search for single sites' forms with the learned potential PET-MAD-S 1.6, which only proposes structures (108 atoms): 76 s on 4 vCPUs (AMD EPYC).", "r²SCAN relaxations of one site, in our DFT code (108 atoms): 30 s on 8 vCPUs (AMD EPYC 9755)."]}